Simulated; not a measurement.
{"material": "amorphous InGaZnO₄", "defect": "Ce in place of In", "method": "These results are calculated by density functional theory, in the hybrid HSE06 unless a key names another functional. The film is modelled by 6 periodic cells, with no surface, which were chosen from 8 for a low energy and a wide gap. First the learned potential PET-MAD-S 1.6 quenched them from the melt at about 60 K/ps, with springs to keep hot anions from pairing. r²SCAN then aged each by keeping whichever of over 100 local disturbances lowered it, and r²SCAN+rVV10 relaxed it to zero stress. Plain r²SCAN then relaxed its atoms once more. Each site is a random In atom of a cell. The film only relaxes about the defect, and isn't melted or annealed with it, so an impurity that was there during growth may be bonded otherwise. Our plane-wave PAW DFT code relaxed each charge at fixed volume and spin, first in r²SCAN (500 eV) from distorted starts and from the neighbouring charges' structures, and then in HSE06 (450 eV) from the best of those, at the k-point (¼, ¼, ¼), with Γ too for the band edges. Spin–orbit coupling and zero-point motion are left out. Charged cells have Kumagai and Oba's correction, and vertical levels that of Gake et al., both in our own code, with the film's dielectric constants from perturbation theory in r²SCAN, at Γ in one to three of its cells.", "known_error": "In our tests, mostly on vacancies, H and main-group guests in oxides and nitrides, a site's thermodynamic level in HSE06 moved by 0.05 eV in VASP at the same structures (root mean square), by 0.2 in a cell four times as large, and by 0.2 with 60% more starts, which moved a mean of six sites by 0.1. Most hardly moved, and a few by 1 eV or more. Those starts moved HSE06's vertical levels by 0.4 eV, and formation energies in both HSE06 and r²SCAN by 0.2, apart from two sites in Si₃N₄. Where we compared them, HSE06's gaps of such cells lay from about 1.5 eV under measured ones (SiO₂ and AlN) to about 1 over (Nb₂O₅), so whether a level near an edge is in a real film's gap isn't settled.", "check_against_measurements": "In HSE06, eleven vertical levels in amorphous oxides were 0.9 eV from measured absorption, photoemission and detrapping energies (root mean square), which misses our bar of 0.6, though an absorption also has the attraction that these leave out. The error in a change was 1.2 eV, against 2.1 for predicting none. HSE06's thermodynamic levels in two silicate glasses failed against redox potentials in melts: under 80% of pairs were in order, and changes were worse than predicting none. A melt compensates each charge and these cells don't, and the errors follow the defect's charge, by about 1 eV for each unit.", "definitions": "A level is the Fermi level at which two relaxed charges are equal in energy, whatever barrier lies between them. A vertical level keeps the atoms of its first charge, and has no attraction between electron and hole. Each method's edges are its own highest filled and lowest empty levels of the same cell with nothing added. They can be tail states, and they and the film's own traps can lie on the miscoordinated atoms that a fast quench leaves. U is the level at which a charge gains an electron less that at which it loses one. It is given only at sites where every carrier is on or beside the defect, and the spin on the Ce changes in both steps with no bond between anions made or broken, so its mean needn't be the difference of the mean levels. A carrier counts as spread if under about half of it lies in a sphere of 15 atoms' volume. So small a cell can't hold a shallow, hydrogen-like state. A state with no unpaired electron is spin-restricted. Each method has its own state of each charge, which is the lowest that it found, except that one with a spread carrier has to be 0.7 eV lower to count, and one with a carrier trapped elsewhere 0.5 eV. Charges that weren't tried can be lower, as the film itself can trap further carriers. A bond is any contact within 0.45 Å of the covalent radii's sum that no third atom bridges at over 80°. Formation energies have the Fermi level at the method's own valence edge, and exchange atoms with fcc Ce and tetragonal In. They leave out what the glass itself gained, where undoing the defect shows a gain. If the Ce held all the change, its formal valence would be the charge plus 3. An atom's spin or share is that in its Voronoi cell.", "charges_tried": ["+1", "0", "−1"], "site": "1 of 6", "place_angstrom": [8.68, 3.73, 10.2], "bonds_of_the_In_that_was_there_in_r2scan": "O at 2.07, O at 2.10, O at 2.18, O at 2.22, O at 2.23, O at 2.43 Å", "the_host_cells_atoms_by_number_of_bonds_in_r2scan": {"Ga": {"4": 6, "5": 8, "6": 1}, "In": {"5": 6, "6": 9}, "O": {"2": 1, "3": 20, "4": 38, "5": 1}, "Zn": {"4": 11, "5": 3, "6": 1}}, "structure_before_relaxing_made_from_the_r2scan_host": {"lattice_angstrom": [[10.942, -0.154, -0.306], [-0.154, 10.827, 0.158], [-0.302, 0.157, 10.75]], "positions_angstrom": {"Ga1": [3.92, 10.62, 8.98], "Ga2": [4.67, 2.75, 1.48], "Ga3": [8.18, 0.43, 5.32], "Ga4": [5.01, 9.77, 6.33], "Ga5": [0.41, 10.18, 9.8], "Ga6": [4.98, 7.7, 8.51], "Ga7": [7.88, 6.59, 10.1], "Ga8": [2.89, 10.76, 1.01], "Ga9": [5.82, 5.01, 3.67], "Ga10": [0.45, 5.38, 10.34], "Ga11": [8.26, 3.6, 6.56], "Ga12": [8.92, 6.56, 2.73], "Ga13": [6.26, 7.88, 3.9], "Ga14": [7.44, 6.81, 6.64], "Ga15": [8.37, 9.06, 1.46], "In16": [-0.2, 1.94, 5.29], "In17": [5.55, 2.37, 5.08], "In18": [5.66, 10.84, 2.97], "In19": [5.35, 5.43, 0.11], "In20": [1.69, 7.91, 7.05], "In21": [1.86, 0.28, 6.72], "In22": [2.35, 1.67, 3.27], "In23": [3.07, 6.03, 2.58], "In24": [0.12, 4.09, 2.6], "In25": [2.75, 7.51, -0.29], "In26": [2.45, 4.02, 5.53], "In27": [0.57, 8.9, 2.4], "In28": [7.82, 9.44, 8.82], "In29": [10.15, 1.23, 0.97], "O30": [9.84, 9.07, 9.24], "O31": [10.08, 5.34, 3.38], "O32": [4.79, 6.64, 4.02], "O33": [7.09, 9.92, 10.76], "O34": [3.82, 6.34, 9.24], "O35": [3.52, 3.52, 7.54], "O36": [9.29, 3.31, 8.1], "O37": [1.39, 9.42, 11.23], "O38": [9.79, 8.13, 3.26], "O39": [4.58, 4.26, 5.17], "O40": [9.6, 5.67, 9.81], "O41": [1.33, 4.12, 9.21], "O42": [6.87, 3.57, 4.03], "O43": [8.33, 0.29, 7.45], "O44": [0.33, 1.56, 7.42], "O45": [2.93, 1.9, 1.26], "O46": [1.66, 6.07, 0.93], "O47": [4.3, 7.04, 1.15], "O48": [4.81, 9.42, 4.46], "O49": [6.53, 3.07, 7.01], "O50": [3.78, 11.0, 7.17], "O51": [2.11, 4.25, 3.4], "O52": [8.77, 2.26, 5.42], "O53": [2.21, -0.34, 2.62], "O54": [9.93, 10.03, 1.48], "O55": [2.04, 1.89, 5.3], "O56": [8.43, 5.36, 6.09], "O57": [6.29, 0.52, 5.81], "O58": [7.02, 4.96, 10.36], "O59": [2.82, 0.84, 9.75], "O60": [5.72, 6.28, 7.21], "O61": [6.14, 7.41, 10.08], "O62": [4.22, 3.69, 10.53], "O63": [6.76, 8.94, 2.45], "O64": [2.45, 5.96, 6.43], "O65": [1.06, 6.87, 9.0], "O66": [7.18, 8.17, 5.47], "O67": [4.83, 4.52, 2.15], "O68": [5.95, 9.24, 7.88], "O69": [6.26, 1.79, 1.43], "O70": [7.18, 6.3, 3.23], "O71": [4.48, 1.68, 3.42], "O72": [1.47, 9.47, 5.53], "O73": [0.13, 1.08, 10.25], "O74": [8.47, 7.42, 11.72], "O75": [7.66, 0.65, 3.5], "O76": [-0.36, 7.47, 6.56], "O77": [9.75, 10.63, 5.23], "O78": [3.97, 8.96, 9.68], "O79": [1.44, 9.65, 8.36], "O80": [11.18, 1.84, 2.84], "O81": [5.44, 1.08, 9.13], "O82": [4.58, 10.18, 1.33], "O83": [0.31, 4.06, 5.92], "O84": [2.0, 7.68, 3.3], "O85": [8.15, 7.33, 8.29], "O86": [9.11, 3.06, 1.6], "O87": [3.84, 8.24, 6.88], "O88": [8.72, 1.49, -0.64], "O89": [0.32, 3.55, 0.58], "Zn90": [0.23, 3.51, 7.78], "Zn91": [1.79, 2.4, -0.31], "Zn92": [9.68, 1.3, 8.42], "Zn93": [5.19, 4.44, 7.19], "Zn94": [7.72, 2.47, 2.73], "Zn95": [6.65, 0.99, 10.67], "Zn96": [2.66, 5.19, 8.29], "Zn97": [6.65, 1.21, 7.69], "Zn98": [10.31, 8.85, 5.02], "Zn99": [5.57, 8.6, 0.63], "Zn100": [10.29, 5.62, 5.32], "Zn101": [4.0, 2.49, 9.1], "Zn102": [2.89, 9.17, 4.14], "Zn103": [4.2, 6.64, 5.83], "Zn104": [10.15, 7.34, 8.29], "Ce105": [8.68, 3.73, 10.2]}}, "gap_in_hse06_ev": 2.77, "gap_in_r2scan_ev": 1.57, "levels": [{"charges": "+1/0", "above_valence_edge_in_hse06_ev": 2.59, "below_conduction_edge_in_hse06_ev": 0.18, "above_valence_edge_in_r2scan_ev": 1.96}, {"charges": "0/−1", "above_valence_edge_in_hse06_ev": null, "below_conduction_edge_in_hse06_ev": null, "notes_on_hse06": ["Here there is no value, as a carrier is spread over the cell at charge −1."]}], "vertical_levels": [{"from_charge": "0", "to_charge": "+1", "above_valence_edge_in_hse06_ev": 1.44, "below_conduction_edge_in_hse06_ev": 1.33}], "states_in_hse06": [{"charge": "+1", "unpaired_electrons": 0, "lowest_of_the_charges_tried_at_fermi_levels": "below 2.59 eV", "formation_energy_in_r2scan_ev": -6.15, "correction_included_in_hse06_ev": 0.28, "bonds_of_the_added_Ce": "O at 2.10, O at 2.12, O at 2.26, O at 2.26, O at 2.30, O at 2.42 Å", "unpaired_electrons_tried_in_either_method": [0], "starts": {"HSE06": 1, "r²SCAN": 6}, "largest_force_ev_per_angstrom": 0.038}, {"charge": "0", "unpaired_electrons": 1, "carriers": "on or beside the defect", "lowest_of_the_charges_tried_at_fermi_levels": "above 2.59 eV", "formation_energy_in_r2scan_ev": -4.19, "bonds_of_the_added_Ce": "O at 2.18, O at 2.28, O at 2.37, O at 2.37, O at 2.40, O at 2.52 Å", "atoms_with_most_spin": [{"atom": "Ce105", "spin": 0.99}], "unpaired_electrons_tried_in_either_method": [1], "starts": {"HSE06": 1, "r²SCAN": 7}, "largest_force_ev_per_angstrom": 0.021, "relaxed_positions_of_atoms_that_moved_over_0.15_angstrom": {"O36": [9.3, 3.23, 7.95], "O40": [9.62, 5.83, 9.71], "O58": [6.96, 5.07, 10.51], "O86": [9.17, 2.86, 1.68], "O88": [8.75, 1.27, -0.66], "O89": [0.33, 3.71, 0.64]}}, {"charge": "−1", "unpaired_electrons": 2, "carriers": "some spread over the cell", "bonds_of_the_added_Ce": "O at 2.18, O at 2.28, O at 2.37, O at 2.37, O at 2.40, O at 2.51 Å", "atoms_with_most_spin": [{"atom": "Ce105", "spin": 0.99}], "unpaired_electrons_tried_in_either_method": [2], "starts": {"HSE06": 2, "r²SCAN": 10}, "largest_force_ev_per_angstrom": 0.02, "relaxed_positions_of_atoms_that_moved_over_0.15_angstrom": {"O36": [9.3, 3.23, 7.95], "O40": [9.62, 5.83, 9.7], "O58": [6.95, 5.07, 10.49], "O86": [9.16, 2.87, 1.68], "O88": [8.75, 1.27, -0.67], "O89": [0.32, 3.72, 0.64]}}]}